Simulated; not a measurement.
{"formula": "NbB", "space_group": "Cmcm", "property": "sound speeds, the Debye temperature, and rough estimates of the thermal conductivity", "method": {"name": "Christoffel's equation for sound, starting from the crystal as relaxed in vdW-DF3-opt2", "program": "VASP 6.6.1", "run_in": "vdW-DF3-opt2", "by_quantity": ["Debye temperature, longitudinal speed of sound, transverse speed of sound: vdW-DF3-opt2, from the elastic constants"], "in_general": "The elastic constants, from strained cells in the ground state's own method, give the speeds and the Debye temperature. Cahill's model gives the conductivity of a glass, and Slack's formula a rough one for the crystal, with no scattering calculated and the anharmonicity guessed from Poisson's ratio. In our test on 51 measured crystals, with r²SCAN's elastic constants, Slack's was typically off by a factor of 2.6, either way. The ground state's own program gives the stresses. Our own scripts fit the elastic constants to them, and apply the published formulas."}, "values": {"longitudinal_sound_speed_of_a_polycrystal_in_km/s": 8.46, "shear_sound_speed_of_a_polycrystal_in_km/s": 5.18, "Debye_mean_of_the_sound_speeds_in_km/s": 5.71, "highest_sound_speed_in_any_direction_in_km/s": 8.84, "lowest_sound_speed_in_any_direction_in_km/s": 4.73, "acoustic_impedance_of_a_polycrystal_in_MRayl": 64.2, "Debye_temperature_from_the_elastic_constants_in_K": 756, "least_lattice_thermal_conductivity_at_300_K_by_Cahill's_model_in_W/(m_K)": 1.5, "lattice_thermal_conductivity_at_300_K_by_Slack's_formula_in_W/(m_K)": null}, "structure": {"cell": {"a": 3.294, "b": 8.724, "c": 3.161}, "sites": [["Nb", "4c", 0, 0.1456, 0.25], ["B", "4c", 0, 0.4414, 0.25]], "relaxed_in": "vdW-DF3-opt2", "starting_structure": "a measured one from the Crystallography Open Database"}, "notes_on_the_results": {"notes": ["Sound, from the elastic constants by VASP's vdW-DF3-opt2: in a polycrystal 8.46 km/s lengthwise and 5.18 in shear, from a bulk modulus of 271 GPa, a shear modulus of 204 GPa and a density of 7.58 g/cm³. Its acoustic impedance is 64.2 MRayl.", "The three waves' speeds in km/s are 8.02, 5.73 and 5.31 along a; 8.41, 5.31 and 5.02 along b; 8.41, 5.73 and 5.02 along c. Over all directions they range from 4.73 to 8.84.", "Debye temperature: 756 K, from a mean speed of 5.71 km/s, which is over the single crystal's directions and weights the slowest waves most.", "Cahill's model gives 1.50 W/(m K) at 300 K for the conductivity that its lattice would have as a glass, which is roughly the least that it could have.", "In vdW-DF3-opt2 it is a metal, whose electrons carry and scatter heat, so Slack's estimate is left out."]}, "run_times": {"this_calculation": ["The learned potential PET-OMat, finite-difference Hessian to precondition DFT's relaxation, 6 runs (4 atoms): 8 s each on 4 vCPUs (AMD EPYC), summing to 48 s.", "VASP, vdW-DF3-opt2 relaxation in a fixed cell for the elastic constants, 6 runs (4 atoms, 11,132 k-points): from 13 min (2 steps) to 45 min (3 steps) on 16 vCPUs, summing to 2.8 h.", "Together these used 45 vCPU-hours."]}}